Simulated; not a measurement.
{"series": "Loss of X from Zn(NH2)X as a radical, in the gas", "what_changes": "the ligand X", "about": "These values are gathered from the members' own records, and the series may have further members that aren't given here. A pair of members is compared in the methods that have both. The methods disagree on it if two put it in opposite orders, each by more than any stated margin, and it's otherwise too close to tell if one is within that margin. Signs are counted likewise. A percentage is null where the mean size is within the margin. Agreement between methods doesn't show that they're right.", "quantities": [{"quantity": "the reaction's enthalpy at 298 K, in kJ/mol", "methods_and_checks": ["Single points, in Gaussian bases, on PBE0-D3(BJ) structures, with shared vibrational and spin–orbit terms. CCSD(T) is in a triple-zeta basis, with MP2's correction to quadruple zeta. A member may never have been made. The check that follows covers only the members that are marked as within it. On 36 measured main-group bond enthalpies (nearly all to H, halogens or alkyls, and none of them to Ga or In), ωB97M-V is off by a mean of 10 kJ/mol (3.1%), and passes the marks that were set beforehand."], "members": [{"member": "ZnH(NH2) (X = H)", "note": "It's within the check.", "ωB97M-V": 345.6, "PBE0-D3(BJ)": 326.6, "r²SCAN-D4": 333.9, "ωB97M(2)": 344.2, "CCSD(T)": 350.5}, {"member": "ZnCl(NH2) (X = Cl)", "note": "It's within the check.", "ωB97M-V": 451.0, "PBE0-D3(BJ)": 441.7, "r²SCAN-D4": 444.3, "ωB97M(2)": 448.2, "CCSD(T)": 451.4}, {"member": "Zn(NH2)2 (X = NH2, amido)", "ωB97M-V": 358.1, "PBE0-D3(BJ)": 342.8, "r²SCAN-D4": 338.0, "ωB97M(2)": 363.2, "CCSD(T)": 367.4}, {"member": "Zn(NH2)(NMe2) (X = NMe2, dimethylamido)", "ωB97M-V": 289.2, "PBE0-D3(BJ)": 273.5, "r²SCAN-D4": 266.6, "ωB97M(2)": 299.6, "CCSD(T)": 310.4}], "agreement": {"margin": 4.0, "all methods": {"on_each_member's_sign": {"agree": 4, "disagree": 0}, "on_each_pair's_order": {"agree": 6, "disagree": 0}}, "PBE0-D3(BJ) against ωB97M-V": {"on_each_member's_sign": {"agree": 4, "disagree": 0}, "on_each_pair's_order": {"agree": 6, "disagree": 0}, "mean_difference": -14.8, "mean_absolute_difference_as_percent_of_the_mean_size": 4.1, "mean_absolute_difference_in_changes_between_members_as_percent_of_their_mean_size": 5.9}, "r²SCAN-D4 against ωB97M-V": {"on_each_member's_sign": {"agree": 4, "disagree": 0}, "on_each_pair's_order": {"agree": 6, "disagree": 0}, "mean_difference": -15.3, "mean_absolute_difference_as_percent_of_the_mean_size": 4.2, "mean_absolute_difference_in_changes_between_members_as_percent_of_their_mean_size": 11.3}, "ωB97M(2) against ωB97M-V": {"on_each_member's_sign": {"agree": 4, "disagree": 0}, "on_each_pair's_order": {"agree": 6, "disagree": 0}, "mean_difference": 2.82, "mean_absolute_difference_as_percent_of_the_mean_size": 1.4, "mean_absolute_difference_in_changes_between_members_as_percent_of_their_mean_size": 9.3}, "CCSD(T) against ωB97M-V": {"on_each_member's_sign": {"agree": 4, "disagree": 0}, "on_each_pair's_order": {"agree": 6, "disagree": 0}, "mean_difference": 8.95, "mean_absolute_difference_as_percent_of_the_mean_size": 2.5, "mean_absolute_difference_in_changes_between_members_as_percent_of_their_mean_size": 13.4}}}, {"quantity": "the length of the bond that breaks, in Å", "methods_and_checks": ["Relaxed in PBE0-D3(BJ), in the DFT code. On 33 measured gas-phase bond lengths, PBE0-D3(BJ) is off by a mean of 0.009 Å (0.5%), and passes the marks that were set beforehand."], "members": [{"member": "ZnH(NH2) (X = H)", "PBE0-D3(BJ)": 1.504}, {"member": "ZnCl(NH2) (X = Cl)", "PBE0-D3(BJ)": 2.074}, {"member": "Zn(NH2)2 (X = NH2, amido)", "PBE0-D3(BJ)": 1.799}, {"member": "Zn(NH2)(NMe2) (X = NMe2, dimethylamido)", "PBE0-D3(BJ)": 1.791}]}]}